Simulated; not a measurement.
{"formula": "BaMnSn2Se4", "space_group": "Cmcm", "property": "orbital make-up of the electronic states", "method": {"name": "r²SCAN+rVV10, with Löwdin's projections of the states", "program": "our DFT code", "known_error": "In our tests on 61 crystals, our DFT code and VASP agreed within 0.05 eV on a centre and 1 point on a share nine times in ten, but another choice of orbitals often changes a share by 10 to 60% of itself, and typically moves a centre by 0.1 eV, or by 0.3 for an early metal's d and 0.7 for a metal's p."}, "notes": ["Our DFT code projects the states on free atoms' orbitals, made orthogonal by Löwdin's method, and our own script averages over energy, so counts and shares are approximate.", "A shell's centre is the mean energy of the middle 80% of its filled states, over all its element's atoms, and its marks are the means around their 10% and 90% points. Its count includes its share of the bonds, so a formally empty shell has one too.", "Energies are from the valence-band top, and states are counted down to −12 eV, or −17 for Ba 5p, Sn 5s, Sn 5p and Se 4p. A shell may have gaps between its marks, so its centre is a mean and needn't be a level. Weight in a distant band can pull a mark far out, and the centre too.", "The shares of the highest filled and the lowest empty state are means over any states that are degenerate with them. Those within 0.3 eV can differ, since a flatter band nearby can outweigh that state.", "The rest of the states lies in shells that aren't named, such as most elements' outer s, or in no orbital, as between the atoms. Most metals' empty p shells aren't projected on, so their neighbours' counts and shares take in part of that weight.", "The empty d shell of Ba is projected on for the shares, and not for the counts.", "The d shell of Ba is wide enough to take in part of the neighbours' states, so its weight in the filled states can be too high.", "These states are calculated without spin–orbit coupling, which would split Ba 5p, Se 4p and Sn 5p.", "The remaining notes are on the crystal's structure and ground state.", "Without a U, the gap in r²SCAN+rVV10 of a compound with moments on an open d shell can be several times too narrow.", "r²SCAN+rVV10 can choose the wrong magnetic order, or give one to a crystal that really has none."], "structure": {"cell": {"a": 4.265, "b": 14.354, "c": 14.79}, "sites": [["Ba", "4c", 0, 0.1113, 0.25], ["Mn", "4c", 0, 0.841, 0.25], ["Sn", "8f", 0, 0.3702, 0.0488], ["Se", "4a", 0, 0, 0], ["Se", "4c", 0, 0.4362, 0.25], ["Se", "8f", 0, 0.2718, 0.6214]], "relaxed_in": "r²SCAN+rVV10", "starting_structure": "a calculated one from the Alexandria database"}, "values": {"filled_shells": {"Ba 5p": {"electrons_per_atom": 6.0, "centre_eV": -13.99, "lower_mark_eV": -14.7, "upper_mark_eV": -13.1}, "Mn 3d": {"electrons_per_atom": 5.4, "centre_eV": -3.9, "lower_mark_eV": -4.9, "upper_mark_eV": -2.1}, "Sn 5s": {"electrons_per_atom": 1.9, "centre_eV": -6.24, "lower_mark_eV": -9.2, "upper_mark_eV": -1.1}, "Sn 5p": {"electrons_per_atom": 1.7, "centre_eV": null, "lower_mark_eV": null, "upper_mark_eV": -2.0}, "Se 4p": {"electrons_per_atom": 4.9, "centre_eV": -3.34, "lower_mark_eV": -5.9, "upper_mark_eV": -1.6}}, "shares_within_0.3_eV_of_the_valence_band_top_percent": {"Se 4p": 52, "Sn 5s": 26, "Sn 5p": 11, "Mn 3d": 5, "Ba 5d": 2, "the rest": 4}, "shares_within_0.3_eV_of_the_conduction_band_bottom_percent": {"Mn 3d": 32, "Sn 5p": 29, "Ba 5d": 17, "Se 4p": 5, "the rest": 16}, "shares_of_the_highest_filled_state_percent": {"Se 4p": 57, "Sn 5s": 27, "Mn 3d": 6, "Sn 5p": 5, "Ba 5d": 1, "the rest": 5}, "shares_of_the_lowest_empty_state_percent": {"Mn 3d": 34, "Sn 5p": 22, "Ba 5d": 19, "Se 4p": 1, "the rest": 23}}, "ground_state": {"method": "r²SCAN+rVV10", "program": "our DFT code", "energy_above_hull_meV_per_atom": 85, "magnetic_order": "antiferromagnetic"}, "notes_on_the_results": {"notes": ["Part of Sn 5p lies far down, among the s bands, which pull its lower mark down to −13.1 eV, and can pull its centre too, which comes out at −4.87 eV, so neither is given as a value.", "The highest energy at which Ba 5p holds most of the states is −13.81 eV, with no empty range between that and the next filled states."]}, "run_times": {"this_property": ["Our DFT code, r²SCAN+rVV10 single point with density of states, 2 runs (32 atoms, 48 k-points, 224-point k-mesh for the density of states, spin-polarised): 4.7 to 5.0 min each on 16 vCPUs (AMD EPYC).", "Of these, the runs added for the analysis of the shells (methods run: r²SCAN+rVV10) used 81 vCPU-minutes.", "Of these, the runs added for the analysis of the band edges (methods run: r²SCAN+rVV10) used 74 vCPU-minutes.", "A calculation may also rest on runs that weren't added for it."]}}